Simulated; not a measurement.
{"formula": "Ca3AlN", "space_group": "Pm-3m", "property": "relaxed structure and formation energy", "method": {"name": "r²SCAN", "program": "dft", "known_error": "On compounds other than oxides and halides in our tests, it missed measured formation enthalpies by 0.06 eV per atom and volumes by 1.6% on average. Its competing phases and elements may have used any of our builds. Put on one zero, their energies agreed within 0.13 meV per atom in nine of ten, but about one magnetic run in fifty ended in another state."}, "notes": ["A learned potential took the relaxation's first steps, and DFT finished it. No distortion of lower symmetry was looked for, except any that an order of spins or orbitals brings, so the crystal may be unstable against one.", "The hull is built from a list of measured and predicted phases of these elements, in the same method. Most of those were relaxed by a learned potential and then loosely by DFT, which in a few left the potential's cell as it was.", "The states at the Fermi level are averaged over about 0.1 eV.", "The formation energy is relative to fcc Ca, fcc Al and N₂ molecules.", "Our list of phases has no other structure of this formula, so none was compared."], "structure": {"cell": {"a": 4.894}, "sites": [["Ca", "3c", 0, 0.5, 0.5], ["Al", "1a", 0, 0, 0], ["N", "1b", 0.5, 0.5, 0.5]], "relaxed_in": "r²SCAN", "before_relaxation": {"source": "a calculated one from the Alexandria database", "space_group": "Pm-3m", "cell": {"a": 4.91}, "sites": [["Ca", "3c", 0, 0.5, 0.5], ["Al", "1a", 0, 0, 0], ["N", "1b", 0.5, 0.5, 0.5]]}}, "values": {"formation_energy_eV_per_atom": -0.593, "energy_above_hull_meV_per_atom": 78, "cohesive_energy_eV_per_atom": 3.52, "band_gap_eV": 0.0, "states_at_fermi_level_per_eV_per_atom": 0.6, "unenhanced_sommerfeld_coefficient_mJ_per_K2_per_mol_of_atoms": 1.41, "density_g_per_cm3": 2.28, "volume_Å3_per_atom": 23.45, "magnetic_order": "none", "list_of_orders": [{"order": "parallel spins (0.2 μB on Al)", "energy_meV_per_magnetic_atom": -35}, {"order": "no moments", "energy_meV_per_magnetic_atom": 0}], "dimensions_of_bonding": 3, "is_polar": false, "nearest_neighbours_Å": {"Ca–N": 2.45, "Ca–Al": 3.46}, "neighbours": {"Ca": "2 N at 2.45 Å (180° apart), 8 Ca at 3.46 Å and 4 Al at 3.46 Å", "Al": "12 Ca at 3.46 Å [cuboctahedron]", "N": "6 Ca at 2.45 Å [NCa₆ octahedron]"}, "lowest_mixture_of_other_formulas": [{"formula": "Ca8Al3", "space_group": "P-1", "share_of_atoms": 0.497, "formation_energy_eV_per_atom": -0.185, "structure_is_from": "the Materials Project"}, {"formula": "Ca3Al2N4", "space_group": "P2_12_12_1", "share_of_atoms": 0.29, "formation_energy_eV_per_atom": -1.339, "structure_is_from": "the Materials Project"}, {"formula": "Ca2N", "space_group": "R-3m", "share_of_atoms": 0.213, "formation_energy_eV_per_atom": -0.897, "structure_is_from": "the Materials Project"}], "energy_above_that_mixture_meV_per_atom": 78}, "notes_on_the_results": {"notes": ["The relaxed crystal is itself among the listed phases, one built by analogy.", "This is the lowest state found from five collinear starts. The list's distances and energies, per Al, are from rougher runs with fewer k-points, on the structure relaxed from parallel spins. With the two compared states relaxed and with the full k-points, none of them keeps its moments."]}, "run_times": {"relaxation_and_ground_state": ["The learned potential PET-MAD, first guess at the structure, which DFT may not use (5 atoms): 11 s on 4 vCPUs (AMD EPYC).", "r²SCAN single point, 10 runs: from 4 s (5 atoms, 250 k-points, light settings) to 15 s (10 atoms, 250 k-points, spin-polarised, light settings) on 4 vCPUs (AMD EPYC), summing to 69 s.", "r²SCAN relaxation, 3 runs (5 atoms): from 7 s (686 k-points, 2 steps) to 14 s (500 k-points, spin-polarised, 4 steps) on 4 vCPUs (AMD EPYC), summing to 31 s.", "r²SCAN relaxation, 2 runs (5 atoms, 686 k-points, spin-polarised, 3 steps): 6 to 8 s each on 16 vCPUs (AMD EPYC).", "r²SCAN relaxation, 2 runs (5 atoms, 686 k-points, spin-polarised, 3 steps): 25 to 27 s each on 16 vCPUs (AMD EPYC).", "r²SCAN single point, 2 runs (5 atoms, 686 k-points, spin-polarised): 13 to 19 s each on 16 vCPUs (AMD EPYC).", "r²SCAN single point with band energies (5 atoms, 500 k-points, bands at 85 k-points): 9 s on 4 vCPUs (AMD EPYC).", "Together these used 34 vCPU-minutes."]}}